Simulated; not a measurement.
{"formula": "CeMo6Se8", "space_group": "R-3", "property": "plasma frequency and Fermi velocity", "method": {"name": "r²SCAN", "program": "The DFT code and BoltzTraP2 26.3.1", "known_error": "In our tests on 28 metals, its plasma frequencies missed the measured ones by 13% in the median and were mostly too high, most of all in the magnets Fe and FeSn, at 1.7 and 2.6 times the measured."}, "notes": ["BoltzTraP2 interpolated the bands from 884 irreducible k-points. The sums over the Fermi surface are at 300 K, without spin–orbit coupling, averaged over magnetic domains. The plasma frequency is Drude's, unscreened. All electrons are taken to have one mean free path λ, which isn't calculated. Correlations that make electrons heavier are left out.", "These are the figures of the magnetic order that is given, and can change much with that order.", "Where Ce's 4f states lie at the Fermi level, their correlation can make the real velocity and plasma frequency far lower.", "The remaining notes are on the crystal's structure and ground state.", "r²SCAN leaves the 4f electron of trivalent Ce at the Fermi level, which can make an insulator a metal. A partly filled 4f shell has several states in r²SCAN, and a calculation can end in one that is up to 0.1 eV per atom above the lowest.", "r²SCAN can give a metal moments that are too large, or that the real one lacks, and can choose the wrong order."], "caution": "The crystal's structure or ground state is in some doubt; see the notes after the results.", "structure": {"cell": {"a": 9.557, "c": 12.01}, "sites": [["Ce", "3a", 0, 0, 0], ["Mo", "18f", 0.0154, 0.1678, 0.408], ["Se", "6c", 0, 0, 0.2416], ["Se", "18f", 0.0013, 0.6283, 0.7491]], "relaxed_in": "r²SCAN", "starting_structure": "a calculated one from the Materials Project"}, "values": {"plasma_frequency_eV": 0.99, "rms_fermi_velocity_1e5_m_per_s": 1.16, "resistivity_times_mean_free_path_1e-16_ohm_m2": 64.3, "lowest_plasma_frequency_eV": 0.81, "highest_plasma_frequency_eV": 1.27, "resistivity_times_mean_free_path_along_best_axis_1e-16_ohm_m2": 41.5, "resistivity_times_mean_free_path_along_worst_axis_1e-16_ohm_m2": 88.7, "spin_polarisation_of_current_percent": 10}, "ground_state": {"method": "r²SCAN", "program": "dft", "energy_above_hull_meV_per_atom": 0, "magnetic_order": "ferromagnetic", "kind_of_order_is_decided_in_this_method": false}, "notes_on_the_results": {"notes": ["The plasma frequency is 0.81 eV in the ab plane and 1.27 along c, with a root mean square of 0.99.", "The resistivity times λ is 88.7 × 10⁻¹⁶ Ω m² in the ab plane and 41.5 along c, with a harmonic mean of 64.3.", "The mean plasma frequency is 0.73 eV for the majority spin and 0.66 eV for the minority spin, which add in squares. In these sums the two spins have 0.31 and 0.28 states per eV and atom, with root-mean-square velocities of 1.19 and 1.13 × 10⁵ m/s. With one relaxation time, the current's spin polarisation is 10%, in favour of the majority spin.", "The remaining notes are on the crystal's structure and ground state.", "The magnetic order is undecided, since the lowest states are too close to rank with confidence.", "A distortion to a lower symmetry strains the crystal by up to 0.2% and shifts atoms by up to 0.01 Å, which is averaged out in the structure that is given."]}, "run_times": {"this_property": ["r²SCAN single point with band energies, with its SCF unconverged, 12 runs (15 atoms, 288 k-points, spin-polarised): from 9.1 min (bands at 442 k-points) to 29 min (bands at 126 k-points) on 16 vCPUs (AMD EPYC), summing to 3.6 h.", "r²SCAN single point with band energies, 6 runs (15 atoms, 288 k-points, spin-polarised): from 13 min (bands at 442 k-points) to 23 min (bands at 126 k-points) on 32 vCPUs (AMD EPYC), summing to 2.0 h.", "BoltzTraP2, band interpolation and Boltzmann transport, 3 runs (15 atoms, 6 bands): from 3 s (126 irreducible k-points) to 6 s (884 irreducible k-points) on 4 vCPUs (AMD EPYC), summing to 12 s.", "Together these used 121 vCPU-hours."]}}